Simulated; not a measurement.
{"formula": "LiBrO4·H2O", "space_group": "C2/c", "property": "electric field gradients and quadrupole couplings", "method": {"name": "r²SCAN", "program": "dft", "known_error": "In our tests on 74 crystals, 83 quadrupole couplings of various elements lay typically 10% from the measured ones, and within 25% four times in five, though small ones can be far off."}, "notes": ["The gradients are for atoms at rest. Vzz is the tensor's principal value of largest size. A coupling is the size of eQVzz/h, for the isotope's tabulated quadrupole moment Q (Stone, IAEA, INDC(NDS)-0833, 2021). A site's number counts its element's sites in the structure's order.", "Our tests had no ²H. Where water or a CH₃, NH₃ or NH₄ group turns, a measured coupling is an average, and can be far smaller.", "The remaining notes are on the crystal's structure and ground state.", "The gap in r²SCAN is typically 20 to 30% too narrow, by our tests."], "caution": "Some of these results are doubtful; see the notes after them.", "values": {"sites": {"Li1": {"Vzz_1e21_V_per_m2": -0.159, "asymmetry": 0.3, "isotope": "7Li", "quadrupole_coupling_size_MHz": 0.154, "highest_NQR_line_MHz": 0.078}, "Li2": {"Vzz_1e21_V_per_m2": -0.126, "asymmetry": 0.11, "isotope": "7Li", "quadrupole_coupling_size_MHz": 0.122, "highest_NQR_line_MHz": 0.061}, "H1": {"Vzz_1e21_V_per_m2": 3.82, "asymmetry": 0.1, "isotope": "2H", "quadrupole_coupling_size_MHz": 0.264, "highest_NQR_line_MHz": 0.204}, "H2": {"Vzz_1e21_V_per_m2": 3.87, "asymmetry": 0.1, "isotope": "2H", "quadrupole_coupling_size_MHz": 0.267, "highest_NQR_line_MHz": 0.207}, "Br": {"Vzz_1e21_V_per_m2": -1.39, "asymmetry": 0.23, "Vzz_axis": "at 36° to its shortest bond (to O)", "isotope": "79Br", "quadrupole_coupling_size_MHz": 10.3, "highest_NQR_line_MHz": 5.21}, "O1": {"Vzz_1e21_V_per_m2": 22.5, "asymmetry": 0.03, "isotope": "17O", "quadrupole_coupling_size_MHz": 13.9, "highest_NQR_line_MHz": 4.17}, "O2": {"Vzz_1e21_V_per_m2": 22.3, "asymmetry": 0.08, "isotope": "17O", "quadrupole_coupling_size_MHz": 13.8, "highest_NQR_line_MHz": 4.14}, "O3": {"Vzz_1e21_V_per_m2": -13.7, "asymmetry": 0.83, "isotope": "17O", "quadrupole_coupling_size_MHz": 8.5, "highest_NQR_line_MHz": 2.31}, "O4": {"Vzz_1e21_V_per_m2": 22.4, "asymmetry": 0.08, "isotope": "17O", "quadrupole_coupling_size_MHz": 13.9, "highest_NQR_line_MHz": 4.16}, "O5": {"Vzz_1e21_V_per_m2": 22.6, "asymmetry": 0.04, "isotope": "17O", "quadrupole_coupling_size_MHz": 14.0, "highest_NQR_line_MHz": 4.19}}}, "structure": {"cell": {"a": 14.497, "b": 5.511, "c": 10.567, "beta": 111.68}, "sites": [["Li", "4c", 0.25, 0.25, 0], ["Li", "4e", 0, 0.5739, 0.25], ["H", "8f", 0.096, 0.4417, 1.0119], ["H", "8f", 0.1413, 0.3743, 0.441], ["Br", "8f", 0.1312, 0.058, 0.2123], ["O", "8f", 0.0634, 0.179, 0.6521], ["O", "8f", 0.0645, 0.3008, 0.158], ["O", "8f", 0.1209, 0.4572, 0.9386], ["O", "8f", 0.1715, 0.0557, 0.3779], ["O", "8f", 0.2239, 0.0621, 0.1619]], "relaxed_in": "r²SCAN", "starting_structure": "a measured one from the Crystallography Open Database"}, "ground_state": {"method": "r²SCAN", "program": "dft", "energy_above_hull_meV_per_atom": 171, "magnetic_order": "none"}, "notes_on_the_results": {"notes": ["By Löwdin's projections, Br's p orbital along the axis of Vzz holds 0.97 electrons, and the two across it 0.97 each on average. These counts move charge from anions to cations, so they compare only between sites with like neighbours, and to about 0.03 electron. In our tests an imbalance of under 0.2 electron followed the gradient poorly.", "Where the asymmetry is near 1, Vzz's sign and axis say little.", "The remaining notes are on the crystal's structure and ground state.", "Learned potentials relaxed some other structures of this formula and put them higher, and DFT didn't calculate them, so one may still be lower."]}, "run_times": {"this_property": ["r²SCAN single point with electric field gradients (36 atoms, 108 k-points): 8 s on 16 vCPUs (AMD EPYC).", "r²SCAN single point (36 atoms, 108 k-points): 16 s on 16 vCPUs (AMD EPYC).", "Together these used 6.4 vCPU-minutes."]}}